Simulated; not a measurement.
{"formula": "Fe5Sn", "space_group": "P-3m1", "property": "optical response and colour of a metal", "method": {"name": "r²SCAN", "program": "dft", "known_error": "In our tests on 21 metals, its reflectance near 633 nm missed the measured one by 4 percentage points in the median, but by 19 to 28 in copper, TiN and AuAl₂, and in an earlier test by 38 in VN."}, "notes": ["The spectrum is that of independent particles, without local fields or spin–orbit coupling. The free electrons' damping isn't calculated, but taken as 0.1 eV. The transitions between bands are smeared by 0.1 eV, and their lifetimes, which would smooth peaks and dips, are left out.", "A reflectance is a flat surface's at normal incidence, and the colour is that of its mirror reflection in daylight. They and ε are means over polarisations. The film is free-standing and has that mean ε, and the sunlight is AM1.5G. The sphere is far smaller than the wavelength, and a value for a range is a mean over photon energy.", "These are the figures of the magnetic order that is given, and can change much with that order. The plasma energy and colour can be far off if the moments are false.", "The lowest plasmon is taken as the first energy at which ε₁ rises through zero with an ε₂ under 2, or under 5 if that zero is sharp. The strongest peak of energy loss can lie far higher. Over 8 eV ε₁ often grazes zero, so the plasmon can be many eV wide, and another zero could have counted. Its energy hasn't been tested against measurement.", "The remaining notes are on the crystal's structure and ground state.", "r²SCAN puts the magnetic metals Cr, Fe and Co too low in energy beside many of their compounds, so one that has been made can seem unstable, most of all where that element is among its competing phases. r²SCAN puts grey tin, the reference for Sn, about 0.1 eV per atom too far below white tin, the metal (against the real difference in Mehl et al., arXiv:2010.07168). So a metal's formation energy can be about 0.1 eV too high for each Sn atom, as our fit to measured intermetallics also finds, with a wide scatter. That changes its energy above the hull only where elemental Sn is a competing phase.", "r²SCAN can give a metal moments that are too large, or that the real one lacks, and can choose the wrong order."], "values": {"unscreened_plasma_energy_of_free_electrons_eV": 5.48, "least_unscreened_plasma_energy_over_polarisations_eV": 5.17, "polarisation_of_plasmon_and_onset": "none, as they are those of the mean ε", "lowest_plasmon_eV": 15.44, "interband_onset_eV": null, "reflectance_percent": {"450 nm": 48, "550 nm": 51, "633 nm": 55, "650 nm": 57}, "permittivity_at_633_nm": {"ε1": -4.0, "ε2": 15}, "interband_ε2": {"0.5 eV": 48, "0.75 eV": 40, "1 eV": 33, "1.25 eV": 24, "1.5 eV": 23, "2 eV": 15, "3 eV": 14, "5 eV": 6.4}, "plasmonic_quality_−ε1/ε2_at_633_nm": 0.26, "colour_CIELAB": {"L*": 77, "a*": 3, "b*": 3, "C*": 4}, "sunlight_absorbed_by_an_opaque_piece_percent": 39, "daylight_through_a_10_nm_film_percent": 29, "width_of_hyperbolic_range_eV": 0.0, "absorption_of_a_small_sphere_in_water_um2_per_um3": {"400 to 700 nm": 17, "700 to 1350 nm": 5.4}, "mean_interband_ε2_from_800_to_2500_nm": 32}, "structure": {"cell": {"a": 4.176, "c": 5.222}, "sites": [["Fe", "1a", 0, 0, 0], ["Fe", "2d", "1/3", "2/3", 0.1717], ["Fe", "2d", "1/3", "2/3", 0.7068], ["Sn", "1b", 0, 0, 0.5]], "relaxed_in": "r²SCAN", "starting_structure": "a calculated one from the Alexandria database"}, "ground_state": {"method": "r²SCAN", "program": "dft", "energy_above_hull_meV_per_atom": 49, "magnetic_order": "ferromagnetic"}, "notes_on_the_results": {"notes": ["The free electrons' plasma energy is 5.48 eV (5.6 across c and 5.2 along c). The mean ε₁ first rises through zero at 2.55 eV, but with an ε₂ of 14 that is too damped to count as a plasmon. The lowest zero that is sharp, or has little loss, is the plasmon at 15.44 eV.", "The mean ε₂ of the transitions between bands is already over 1 at 0.3 eV, the lowest energy that is looked at, so no onset is given. A clear window, in which it stays under 1 just above the plasmon, is looked for only where the plasmon lies under 5 eV.", "The absorption of a small sphere of it in water has no strong, clear peak between 0.5 and 5 eV, but rises to 76 μm² per μm³ by 5 eV. The sphere's plasmon needs ε₁ near −3.5 and a small ε₂.", "From 6.88 eV to 7.58 eV, ε₁ is negative for one polarisation and positive for another, and that is the widest of several such stretches. But to count as hyperbolic it has to be larger in size than ε₂ in both, and no such range is 0.05 eV wide. Within that stretch it comes nearest at 7.30 eV, where ε is −0.38 + 6.1i across c and 0.37 + 6.2i along c."]}, "run_times": {"this_property": ["r²SCAN single point with independent-particle optics (6 atoms, 1,152 k-points, 51 empty bands, spin-polarised): 35 min on 4 vCPUs (AMD EPYC)."]}}